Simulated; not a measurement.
{"material": "amorphous Al₀.₅Si₀.₅O₁.₅N₀.₁₇ on GaN", "family": "amorphous insulators on GaN and silicon carbide", "design": {"channel": "GaN", "host": "Al", "guest": "Si", "share": 0.5, "nitrogen": 0.1}, "what": "one cell of amorphous Al₀.₅Si₀.₅O₁.₅N₀.₁₇", "formula": "Al23N7O70Si23", "method": "Quenched from the melt with the learned potential PET-MAD, which also gave the vibrations, and relaxed with its cell in r²SCAN (our DFT code). The gap with vibrations is from one snapshot, so its difference from the gap at rest is noisy. A gap is at Γ. It passes over one filled level for every 20 anions, and up to as many empty ones that are spread over fewer than ten atoms. The optical permittivity is from r²SCAN in VASP.", "check_against_measurements": {"summary": "Barriers for holes were compared with 18 photoemission values from three groups, mostly of simple oxides on GaN. A change of insulator within one group's values was 0.63 eV off, against 1.03 eV for predicting no change, but among the metal oxides alone it was hardly better than predicting no change. Barriers for electrons failed the same check (1.6 eV off, no better than no change), and oxynitrides, the interface's own dipole and the other properties are unchecked.", "properties": {"barrier for holes": {"bar": "missed, with an error in a change of 0.63 eV, where 0.5 was allowed and predicting no change gives 1.03", "least_change_taken_as_resolved": "0.65 eV"}}, "failed": {"barrier for electrons": "an error in a change of 1.63 eV, against a bar of 0.50 and 1.60 for predicting no change"}}, "known_limit": "Against 12 measured cases on GaN and SiC, ten of this method's conduction edges were within about 0.8 eV, as often high as low. MgO's was about 3 eV too low, and that of an oxide of Al and Ti 1.5 eV too high. So a change in the barrier for electrons between insulators was no better than predicting none.", "caveats": ["By our own rule, a cell is partly crystallised if its cations' strongest Bragg peak is over half a perfect crystal's. Glassy ones have 0.15 to 0.4 of it, and some lie between.", "The hybrid's gaps of these glasses can miss those of real films by about 2 eV either way. Silica's is 9.9 eV against a measured 8.9 (Afanas'ev and Stesmans, 2000), and MgO's barriers on GaN are 2.3 eV for holes and 0.1 for electrons, against a measured 1.2 and 2.8 (Supardan and colleagues, 2019)."], "quench_ps": 13.8, "partly_crystallised": false, "density_g_cm3": 2.454, "optical_permittivity_zz": 2.399, "gap_ev": {"r2scan": 4.76, "hse06": 5.855, "dielectric_dependent_pbe0": 8.263, "dielectric_dependent_pbe0_with_vibrations": 7.858}, "cations": {"Al": {"anions_around": 4.13, "median_bond_angstrom": 1.796}, "Si": {"anions_around": 4.0, "median_bond_angstrom": 1.629}}, "largest_force_left_ev_angstrom": 0.04, "structure_from_learned_potential": {"lattice_angstrom": [[11.922, 0.0, 0.0], [0.0, 11.922, 0.0], [0.0, 0.0, 11.922]], "sites_fractional": [["Al", 0.3656, 0.7357, 0.8228], ["Al", 0.7033, 0.2497, 0.1912], ["O", 0.6775, 0.5788, 0.7347], ["Al", 0.4096, 0.9508, 0.6367], ["N", 0.059, 0.6932, 0.2428], ["O", 0.1385, 0.3796, 0.1354], ["O", 0.4974, 0.2333, 0.4076], ["Si", 0.6625, 0.9525, 0.2666], ["Si", 0.4759, 0.1386, 0.7206], ["O", 0.6296, 0.8404, 0.8943], ["Si", 0.1472, 0.6101, 0.5807], ["O", 0.67, 0.3174, 0.8999], ["Al", 0.2129, 0.7952, 0.6521], ["O", 0.2912, 0.4918, 0.031], ["N", 0.3738, 0.1143, 0.2657], ["O", 0.5561, 0.2253, 0.196], ["Al", 0.8588, 0.9049, 0.7098], ["Si", 0.221, 0.5317, 0.9187], ["O", 0.382, 0.1416, 0.0466], ["Si", 0.9524, 0.8668, 0.9615], ["O", 0.515, 0.4507, 0.8133], ["O", 0.8751, 0.1751, 0.7449], ["O", 0.694, 0.7455, 0.5241], ["O", 0.8271, 0.5716, 0.5809], ["O", 0.4826, 0.3511, 0.007], ["Si", 0.4117, 0.8064, 0.0951], ["O", 0.1239, 0.2026, 0.2692], ["O", 0.8254, 0.4304, 0.3583], ["Al", 0.2156, 0.683, 0.2391], ["O", 0.7518, 0.2258, 0.3296], ["O", 0.8722, 0.6804, 0.4025], ["Al", 0.9882, 0.891, 0.5399], ["Al", 0.817, 0.1096, 0.3998], ["O", 0.9426, 0.3223, 0.1961], ["O", 0.9658, 0.0826, 0.401], ["Al", 0.5825, 0.8049, 0.4566], ["O", 0.94, 0.001, 0.6263], ["O", 0.2531, 0.5414, 0.2457], ["Si", 0.0708, 0.0807, 0.3169], ["Si", 0.7783, 0.33, 0.4325], ["O", 0.0657, 0.9377, 0.9728], ["O", 0.2184, 0.0156, 0.1311], ["O", 0.1752, 0.0194, 0.3711], ["Al", 0.9767, 0.4826, 0.8809], ["O", 0.3327, 0.3336, 0.2023], ["Al", 0.7428, 0.0388, 0.0312], ["O", 0.3215, 0.8495, 0.733], ["Si", 0.2562, 0.4443, 0.1537], ["O", 0.3387, 0.8776, 0.515], ["O", 0.8914, 0.5704, 0.1517], ["N", 0.8975, 0.7851, 0.6135], ["O", 0.4696, 0.7116, 0.4419], ["O", 0.5833, 0.1641, 0.6276], ["Si", 0.3113, 0.2326, 0.5842], ["O", 0.4184, 0.3174, 0.598], ["Al", 0.9602, 0.7074, 0.74], ["O", 0.8052, 0.3945, 0.7056], ["O", 0.8625, 0.2419, 0.5007], ["O", 0.6239, 0.8394, 0.3217], ["Al", 0.6363, 0.0208, 0.6083], ["Al", 0.2145, 0.9013, 0.4358], ["Al", 0.2804, 0.2261, 0.3154], ["O", 0.1376, 0.4824, 0.6164], ["Si", 0.5633, 0.7492, 0.9693], ["O", 0.3051, 0.7438, 0.141], ["Si", 0.9452, 0.6945, 0.1479], ["Al", 0.8678, 0.1355, 0.6096], ["O", 0.0562, 0.1789, 0.0615], ["O", 0.6668, 0.3543, 0.501], ["O", 0.8902, 0.3654, 0.9266], ["O", 0.0734, 0.6431, 0.4707], ["O", 0.0329, 0.3741, 0.776], ["O", 0.8527, 0.9473, 0.0003], ["O", 0.9665, 0.7427, 0.0196], ["N", 0.3613, 0.1051, 0.6377], ["O", 0.6628, 0.0577, 0.9128], ["O", 0.7574, 0.0619, 0.5294], ["O", 0.2614, 0.2371, 0.4569], ["O", 0.2604, 0.6522, 0.8732], ["O", 0.0897, 0.5331, 0.952], ["O", 0.742, 0.3821, 0.1351], ["Si", 0.5633, 0.5764, 0.8051], ["O", 0.9334, 0.8368, 0.823], ["Si", 0.8006, 0.5278, 0.7079], ["Si", 0.3455, 0.739, 0.4726], ["Si", 0.0589, 0.2743, 0.1555], ["O", 0.1018, 0.6956, 0.6893], ["O", 0.2369, 0.4415, 0.8156], ["Si", 0.5373, 0.3365, 0.885], ["Si", 0.3466, 0.0502, 0.139], ["O", 0.8692, 0.7958, 0.1998], ["O", 0.4795, 0.2312, 0.8176], ["O", 0.5925, 0.6239, 0.9332], ["O", 0.475, 0.667, 0.7581], ["O", 0.6664, 0.9744, 0.1364], ["O", 0.7672, 0.1809, 0.0752], ["O", 0.5436, 0.9229, 0.5463], ["O", 0.2072, 0.278, 0.6647], ["O", 0.4201, 0.9356, 0.1287], ["Al", 0.0899, 0.037, 0.0736], ["Al", 0.8572, 0.4429, 0.2146], ["O", 0.4252, 0.7902, 0.9508], ["O", 0.5936, 0.0524, 0.3301], ["Si", 0.0019, 0.7049, 0.3726], ["N", 0.5147, 0.0008, 0.75], ["Al", 0.8924, 0.3102, 0.7822], ["O", 0.795, 0.9866, 0.3117], ["Al", 0.4353, 0.2624, 0.1063], ["Al", 0.5455, 0.2822, 0.5352], ["Si", 0.5041, 0.1498, 0.3062], ["Al", 0.9154, 0.9094, 0.2718], ["N", 0.9015, 0.5822, 0.7945], ["O", 0.2543, 0.7688, 0.3658], ["O", 0.721, 0.952, 0.7244], ["O", 0.0142, 0.0078, 0.2105], ["O", 0.5418, 0.7574, 0.104], ["Al", 0.7716, 0.3174, 0.0004], ["N", 0.2724, 0.6733, 0.5717], ["Si", 0.8157, 0.6948, 0.5277], ["O", 0.1333, 0.8836, 0.5617], ["Si", 0.1577, 0.3905, 0.7182], ["Si", 0.6242, 0.9622, 0.8304], ["O", 0.9952, 0.8512, 0.3938]]}, "structure_after_r2scan": {"lattice_angstrom": [[12.207, 0.069, 0.078], [0.069, 11.619, 0.16], [0.078, 0.16, 11.856]], "sites_fractional": [["Al", 0.3717, 0.7333, 0.8198], ["Al", 0.6921, 0.2532, 0.1915], ["O", 0.6856, 0.5791, 0.7392], ["Al", 0.4135, 0.947, 0.6365], ["N", 0.0612, 0.695, 0.2435], ["O", 0.1309, 0.3975, 0.1469], ["O", 0.497, 0.2251, 0.4103], ["Si", 0.6662, 0.9465, 0.265], ["Si", 0.4783, 0.1352, 0.7228], ["O", 0.6319, 0.833, 0.903], ["Si", 0.1498, 0.6092, 0.5823], ["O", 0.6679, 0.3203, 0.9026], ["Al", 0.2144, 0.7952, 0.6543], ["O", 0.2869, 0.4917, 0.0315], ["N", 0.3717, 0.1084, 0.2683], ["O", 0.5476, 0.2312, 0.1954], ["Al", 0.859, 0.9054, 0.7081], ["Si", 0.2209, 0.528, 0.9157], ["O", 0.3789, 0.1476, 0.0467], ["Si", 0.9578, 0.8762, 0.9571], ["O", 0.5184, 0.4492, 0.8006], ["O", 0.8737, 0.1652, 0.7493], ["O", 0.6992, 0.7423, 0.5272], ["O", 0.832, 0.5656, 0.5826], ["O", 0.4801, 0.3586, 0.0019], ["Si", 0.4079, 0.8034, 0.0919], ["O", 0.1207, 0.2099, 0.2703], ["O", 0.8167, 0.4376, 0.355], ["Al", 0.2143, 0.6885, 0.2406], ["O", 0.7414, 0.2302, 0.3303], ["O", 0.878, 0.6797, 0.404], ["Al", 0.992, 0.8924, 0.5393], ["Al", 0.8114, 0.1119, 0.3995], ["O", 0.9389, 0.3235, 0.1952], ["O", 0.9575, 0.0881, 0.3944], ["Al", 0.5853, 0.7974, 0.4607], ["O", 0.9368, 0.0038, 0.62], ["O", 0.2574, 0.5453, 0.2505], ["Si", 0.0646, 0.0861, 0.3154], ["Si", 0.7672, 0.3359, 0.431], ["O", 0.0656, 0.9523, 0.9667], ["O", 0.219, 0.0172, 0.1306], ["O", 0.1678, 0.026, 0.3721], ["Al", 0.9794, 0.4771, 0.884], ["O", 0.3251, 0.3321, 0.202], ["Al", 0.7415, 0.0364, 0.0291], ["O", 0.3231, 0.8487, 0.7306], ["Si", 0.2523, 0.449, 0.1579], ["O", 0.3395, 0.8811, 0.5138], ["O", 0.8959, 0.5738, 0.1479], ["N", 0.9002, 0.7835, 0.6135], ["O", 0.4698, 0.71, 0.4459], ["O", 0.5824, 0.1647, 0.6285], ["Si", 0.3139, 0.2314, 0.5846], ["O", 0.4147, 0.3217, 0.5947], ["Al", 0.9645, 0.7062, 0.7416], ["O", 0.811, 0.3875, 0.7117], ["O", 0.8508, 0.2456, 0.5002], ["O", 0.631, 0.8309, 0.3252], ["Al", 0.6338, 0.016, 0.6105], ["Al", 0.2178, 0.9075, 0.437], ["Al", 0.275, 0.2204, 0.3159], ["O", 0.1386, 0.4779, 0.6203], ["Si", 0.5606, 0.7396, 0.9736], ["O", 0.2983, 0.7468, 0.135], ["Si", 0.9513, 0.6991, 0.1479], ["Al", 0.8577, 0.1373, 0.611], ["O", 0.0663, 0.1935, 0.0593], ["O", 0.6571, 0.3618, 0.4987], ["O", 0.8907, 0.3588, 0.9302], ["O", 0.0768, 0.6434, 0.4723], ["O", 0.0362, 0.3639, 0.7814], ["O", 0.8556, 0.9539, 0.9931], ["O", 0.9766, 0.7503, 0.0196], ["N", 0.3675, 0.1033, 0.6408], ["O", 0.6619, 0.0561, 0.9115], ["O", 0.7528, 0.06, 0.5308], ["O", 0.2635, 0.2353, 0.4579], ["O", 0.2661, 0.6477, 0.864], ["O", 0.0917, 0.5336, 0.945], ["O", 0.7392, 0.3868, 0.1335], ["Si", 0.5692, 0.576, 0.8018], ["O", 0.9396, 0.8407, 0.8204], ["Si", 0.806, 0.5242, 0.7124], ["Si", 0.347, 0.7396, 0.4721], ["Si", 0.0578, 0.2851, 0.1571], ["O", 0.1039, 0.6942, 0.6911], ["O", 0.2367, 0.4303, 0.8192], ["Si", 0.5385, 0.3363, 0.8825], ["Si", 0.3446, 0.0506, 0.1386], ["O", 0.875, 0.8013, 0.1995], ["O", 0.4832, 0.2274, 0.8203], ["O", 0.5888, 0.6124, 0.935], ["O", 0.4853, 0.6736, 0.7551], ["O", 0.6711, 0.9603, 0.1328], ["O", 0.7582, 0.18, 0.0787], ["O", 0.5441, 0.9181, 0.5471], ["O", 0.2097, 0.2694, 0.6675], ["O", 0.4196, 0.9351, 0.123], ["Al", 0.0949, 0.046, 0.0709], ["Al", 0.8524, 0.4456, 0.2117], ["O", 0.4271, 0.7863, 0.9484], ["O", 0.5917, 0.0484, 0.3199], ["Si", 0.0043, 0.7059, 0.3738], ["N", 0.5188, 0.9934, 0.751], ["Al", 0.8989, 0.3009, 0.7876], ["O", 0.7926, 0.9891, 0.3098], ["Al", 0.4306, 0.2695, 0.1041], ["Al", 0.5403, 0.2843, 0.5333], ["Si", 0.4993, 0.1463, 0.3052], ["Al", 0.916, 0.9164, 0.2716], ["N", 0.9033, 0.5791, 0.7975], ["O", 0.258, 0.7738, 0.3645], ["O", 0.7215, 0.9455, 0.7261], ["O", 0.0154, 0.0142, 0.2071], ["O", 0.5314, 0.7448, 0.1078], ["Al", 0.7685, 0.3191, 0.0005], ["N", 0.2721, 0.6725, 0.5721], ["Si", 0.8203, 0.6932, 0.5292], ["O", 0.1345, 0.8855, 0.5617], ["Si", 0.1588, 0.3819, 0.7226], ["Si", 0.6264, 0.9565, 0.833], ["O", 0.9952, 0.8546, 0.3933]]}, "run_times": ["r²SCAN and HSE06 on the channel's crystal in our DFT code (4 atoms): 11 s on 16 vCPUs (Intel Xeon).", "melt, quench and vibrations of the glass with PET-MAD, 6 runs (123 atoms): 2,632 to 2,763 s each on 4 vCPUs (AMD EPYC).", "r²SCAN relaxation of the glass in our DFT code, 6 runs (123 atoms): 181 to 323 s each on 16 vCPUs (AMD EPYC, Intel Xeon).", "levels of the glass in our DFT code, once with HSE06 and twice with dielectric-dependent PBE0, 6 runs (123 atoms): 155 to 327 s each on 16 vCPUs (AMD EPYC).", "melt and quench of the insulator on the channel with PET-MAD, 10 runs (305 atoms): 1,427 to 2,231 s each on 16 vCPUs (AMD EPYC).", "r²SCAN relaxation of the stack in our DFT code, 10 runs (395 atoms): 402 to 655 s each on 16 vCPUs (AMD EPYC, Intel Xeon)."]}